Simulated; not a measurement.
{"formula": "Ca3Ir2Ge2", "space_group": "Pbcm", "property": "Mössbauer parameters", "of": {"nucleus": "193Ir"}, "method": {"name": "r²SCAN", "program": "dft", "known_error": "These runs use's own PAW data, which differ from the ground state's."}, "notes": ["Spin–orbit coupling is left out, which can move the gradients at and beside Ir. In our tests it moved some heavy elements' by next to nothing, and Bi's in Bi₂Se₃ by over half.", "Where the asymmetry is near 1, the signs and Vzz's axis say little."], "values": {"sites": {"Ir": {"isomer_shift_mm_per_s": 0.67, "quadrupole_splitting_mm_per_s": 5.71, "Vzz_1e21_V_per_m2": 32.7, "asymmetry": 0.92, "Vzz_axis": "at 85° to its shortest bond (to Ge)"}}}, "structure": {"cell": {"a": 5.739, "b": 7.787, "c": 13.497}, "sites": [["Ca", "4d", 0.1295, 0.2331, 0.25], ["Ca", "8e", 0.3616, 0.6093, 0.5988], ["Ir", "8e", 0.1395, 0.5259, 0.0914], ["Ge", "4c", 0.0982, 0.25, 0], ["Ge", "4d", 0.349, 0.5806, 0.25]], "relaxed_in": "r²SCAN", "starting_structure": "a calculated one from the Alexandria database"}, "ground_state": {"method": "r²SCAN", "program": "dft", "energy_above_hull_meV_per_atom": 0, "magnetic_order": "none"}, "notes_on_the_results": {"notes": ["The parameters are for atoms at rest. Velocities are for the γ ray of 73 keV. The splitting has the sign of eQVzz, for the ground level's tabulated quadrupole moment Q of +751 mb (Stone, IAEA, INDC(NDS)-0833, 2021).", "By Löwdin's projections in the DFT code, Ir's d orbitals hold 8.24 electrons, and dxy + dx²−y² − (dxz + dyz)/2 − dz² is −0.31, with z along the axis of Vzz. These counts move charge from anions to cations, so they compare only between sites with like neighbours, and to about 0.03 electron. A positive imbalance makes Vzz more positive, but uneven p orbitals, which aren't counted, often outweigh it.", "The isomer shift is against Ir metal, from the density at the nucleus by a straight line that is fitted to the measured shifts of 7 sites. So few sites make the known error itself unsure, and five of them are complex ions, which we calculated in salts of our own choice."]}, "run_times": {"this_property": ["r²SCAN single point with electric field gradients (28 atoms, 168 k-points): 1.9 min on 4 vCPUs (Intel Xeon).", "r²SCAN single point with electric field gradients on a coarser k-mesh as a check (28 atoms, 108 k-points): 3.4 min on 4 vCPUs (Intel Xeon).", "r²SCAN single point (28 atoms, 150 k-points): 81 s on 16 vCPUs (Intel Xeon).", "Together these used 43 vCPU-minutes."]}}